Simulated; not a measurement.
{"property": "binding energies and charge levels of a defect pair", "host": "zinc-blende GaP", "formula": "GaP", "space_group": "F-43m", "defect": "O on a site of P next to Si on a site of Ga", "symbol": "O_P–Si_Ga", "method": "The defects' values and the gaps are calculated by DFT, and not measured. The main ones are the hybrid HSE06's, with r²SCAN's beside them where those were obtained. The program is the DFT code, a plane-wave PAW code, at 420 eV, with one mean-value k-point in each supercell. In every functional the cell is held at r²SCAN's lattice, and the host's sites and the distances between them are r²SCAN's. At each charge r²SCAN relaxed many starts in the small cell (sites, bonds made or broken, spins and random moves), and the best of those in the main cell. HSE06 then relaxed the best few at the charges that might be stable, with further starts where a carrier might settle on one atom. In the main cell the lowest states' energies add r²SCAN's change from that k-point to a 2×2×2 mesh. Charged cells have Kumagai and Oba's correction (Phys. Rev. B 89, 195205), by our own code, with the static permittivity. Band edges are the perfect crystal's in the same functional, a hybrid's from a coarse mesh plus r²SCAN's change to a fine one, and they aren't shifted to the measured gap. As a check of the size, r²SCAN's lowest structures were relaxed again in the large cell. There is no spin–orbit coupling, dispersion term or vibrational energy. Each run's spin is collinear and fixed. Open shells with no net spin were tried only on dangling bonds in a covalent crystal, or where some moments had turned over by themselves. Holes on separate anions were mostly tried only with parallel spins, so their net spin is undecided.", "known_error": "Against 60 measured levels of pairs, most of them in Si and none a deep one in an oxide, this method's HSE06 missed by 0.09 eV on average and by at most 0.42, so close levels or spins may be in the wrong order, and 14 of the 60 came out metastable or at or beyond a band's edge. Against 18 measured binding energies HSE06 missed by 0.21 eV on average and by at most 0.74, nearly always binding too strongly. Other functionals' values weren't checked against measurements. Levels in wide-gap oxides and nitrides are probably less sure, since they move with the share of exact exchange. The large cell moved about 95% of r²SCAN's levels and bindings by 0.09 eV or less, though it tends to move a layered host's further. Searching 61 defects again, with three times the random moves, found a lower state in HSE06 for 5 of them, by 0.2 to 0.5 eV, and at 7 of 183 stable charges.", "definitions": "The two parts are nearest neighbours of their kinds of site, except where an atom has left its site and joins them, and an interstitial lies beside its partner or on an atom beside it. A binding energy is the separate parts' energy less the pair's, so it's positive where they attract. At a fixed charge the parts share it in the cheapest way that their counted states allow, which may leave a hole (h⁺) or an electron (e⁻) to the crystal. At a given Fermi level each has its own stable charge, and electrons come and go at that level. A neutral defect is the lowest of its neutral state and its charged ones with their carriers given to the crystal, at the band's edge or self-trapped. Each charge has the lowest sites, shape and spin that were found for it, so a level may join states on unlike sites. Levels are thermodynamic. Stable charges, structures and unlabelled values are HSE06's. A level at or just beyond an edge is of a localised state, and may lie inside the real gap, above all where HSE06's is too narrow. Another functional's values are for the same charges, from its own valence band, and may lie outside its own gap. They're left out where no such state was obtained in it, or its lowest isn't counted. A state isn't counted if a carrier has over 30% of its weight spread on the far half of the atoms, so shallow, hydrogen-like levels are missing, and such a donor or acceptor shows as charged across the gap. Nor is one in which the host breaks down at an extreme charge, by joining its anions with more holes than the parts bring or by further atoms leaving their sites, though most that have a milder charge's shape do count, as do most pairs with v_O at +2. Such states weren't searched in full. A state's energy is its cell's less the perfect cell's, with its electrons exchanged at the valence band's top and no reservoir for its atoms. Its nearest atoms are in Å from its middle. An atom's moment is the spin in its share of the cell, which can be a neighbour's dangling bond's. A small v is a vacancy.", "notes_with_values_in_HSE06_unless_they_name_another_method": ["Some of these results are doubtful; see the notes after them."], "band_gap_eV": {"HSE06": 2.24, "r2SCAN": 1.84}, "binding_energies": {"at_fixed_charge": [{"reaction": "O_P(+1) + Si_Ga(+1) → O_P–Si_Ga(+2)", "binding_eV": {"HSE06": -0.03, "r2SCAN": -0.03, "r2SCAN_in_the_large_cell": -0.04}}, {"reaction": "O_P(-1) + Si_Ga(+1) → O_P–Si_Ga(0)", "binding_eV": {"HSE06": 1.0, "r2SCAN": 0.98, "r2SCAN_in_the_large_cell": 0.99}}, {"reaction": "O_P(-1) + Si_Ga(+1) + 2 e⁻ → O_P–Si_Ga(-2)", "binding_eV": {"HSE06": 1.58}}], "by_fermi_level_in_HSE06": [{"fermi_level": "the valence band's top", "reaction": "O_P(+1) + Si_Ga(+1) → O_P–Si_Ga(+2)", "binding_eV": {"HSE06": -0.03}}, {"fermi_level": "mid-gap", "reaction": "O_P(+1) + Si_Ga(+1) + 2 e⁻ → O_P–Si_Ga(0)", "binding_eV": {"HSE06": 0.38}}, {"fermi_level": "the conduction band's bottom", "reaction": "O_P(-1) + Si_Ga(+1) + 2 e⁻ → O_P–Si_Ga(-2)", "binding_eV": {"HSE06": 1.58}}], "between_neutral_defects_in_HSE06": {"binding_eV": {"HSE06": 1.76}, "with_their_carriers_in_the_crystal": ["Si_Ga(+1)"]}, "further_apart_in_r2SCAN": {"charge": 2, "about": "Some pairings beyond nearest neighbours, on the nearest pair's kinds of site, each relaxed once at its spin, with no search. A negative energy means that it's bound more strongly.", "pairings": [{"sites_apart_Å": 4.52, "energy_above_the_nearest_pair_eV": {"r2SCAN": 0.11}}]}}, "stable_charges_in_HSE06": [2, 0, -2], "charge_transition_levels": [{"transition": "(+2/0)", "above_valence_band_eV": {"HSE06": 0.91, "r2SCAN": 0.62, "r2SCAN_in_the_large_cell": 0.61}, "below_conduction_band_in_HSE06_eV": 1.32}, {"transition": "(0/-2)", "above_valence_band_eV": {"HSE06": 1.95, "r2SCAN": 1.61, "r2SCAN_in_the_large_cell": 1.61}, "below_conduction_band_in_HSE06_eV": 0.29}], "levels_of_metastable_charges_between": [{"transition": "(+2/+1)", "above_valence_band_eV": {"HSE06": 1.12, "r2SCAN": 0.78}, "below_conduction_band_in_HSE06_eV": 1.12}, {"transition": "(+1/0)", "above_valence_band_eV": {"HSE06": 0.71, "r2SCAN": 0.46}, "below_conduction_band_in_HSE06_eV": 1.53}, {"transition": "(-1/-2)", "above_valence_band_eV": {"HSE06": 1.65, "r2SCAN": 1.35}, "below_conduction_band_in_HSE06_eV": 0.59}], "parts_alone": {"O_P": {"stable_charges_in_HSE06": [1, 0, -1], "charge_transition_levels": [{"transition": "(+1/0)", "above_valence_band_eV": {"HSE06": 1.38, "r2SCAN": 1.05, "r2SCAN_in_the_large_cell": 1.05}, "below_conduction_band_in_HSE06_eV": 0.85}, {"transition": "(0/-1)", "above_valence_band_eV": {"HSE06": 1.48, "r2SCAN": 1.21, "r2SCAN_in_the_large_cell": 1.2}, "below_conduction_band_in_HSE06_eV": 0.76}]}, "Si_Ga": {"stable_charges_in_HSE06": [1], "charge_transition_levels": []}}, "states": [{"method": "HSE06, with r²SCAN's change to the finer mesh in its energy", "charge": 2, "stable_for_fermi_levels_eV": [0.0, 0.91], "net_spin_μB": 0, "structure": "One Si lies on a 4-fold site of Ga, with 1 O at 1.64 Å and 3 P at 2.28 to 2.35 Å. One O lies 0.71 Å from a 4-fold site of P, with 1 Si at 1.64 Å and 1 Ga at 1.99 Å. Those two atoms are 1.64 Å apart.", "energy_eV": {"HSE06": 3337.094}, "of_which_Kumagai_Oba_correction_eV": 0.323, "nearest_atoms": ["Si 0.52 -0.36 0.52", "O -0.52 0.36 -0.52", "Ga -1.83 -0.36 -1.83", "P -0.63 -1.66 2.00", "P 2.00 -1.66 -0.63", "P 1.89 0.95 1.89", "Ga 0.94 2.65 -2.28", "Ga -2.28 2.65 0.94"]}, {"method": "HSE06, with r²SCAN's change to the finer mesh in its energy", "charge": 1, "stable_for_fermi_levels_eV": null, "net_spin_μB": 1, "structure": "One Si lies on a 4-fold site of Ga, with 1 O at 1.64 Å and 3 P at 2.27 to 2.35 Å. One O lies 0.79 Å from a 4-fold site of P, with 1 Si at 1.64 Å and 1 Ga at 1.99 Å. Those two atoms are 1.64 Å apart. Its largest moments, in μB, are 0.25 on Ga and 0.23 on Ga.", "energy_eV": {"HSE06": 3338.215}, "of_which_Kumagai_Oba_correction_eV": 0.062}, {"method": "HSE06, with r²SCAN's change to the finer mesh in its energy", "charge": 0, "stable_for_fermi_levels_eV": [0.91, 1.95], "net_spin_μB": 0, "structure": "One Si lies 0.30 Å from a 4-fold site of Ga, with 1 O at 1.61 Å and 3 P at 2.26 to 2.37 Å. One O lies between the sites, with 1 Si at 1.61 Å and 1 Ga at 1.94 Å. A 4-fold site of P is empty, 2.34 Å from the Si and 1.06 Å from the O. Those two atoms are 1.61 Å apart. Of the host's other atoms, these have drawn together: Ga–Ga from 3.85 to 2.75 Å.", "energy_eV": {"HSE06": 3338.923}, "of_which_Kumagai_Oba_correction_eV": 0, "nearest_atoms": ["Si 0.71 0.76 -0.76", "O 0.16 -0.31 0.31", "Ga 0.64 -1.64 1.64", "Ga -2.35 0.50 1.45", "Ga -2.35 -1.44 -0.50", "P 1.91 -0.41 -2.27", "P 1.91 2.27 0.41", "P -0.75 2.08 -2.08"], "next_state_found": {"method": "HSE06, with r²SCAN's change to the finer mesh in its energy", "higher_by_eV": {"HSE06": 0.13}, "net_spin_μB": 0, "structure": "One Si lies on a 4-fold site of Ga, with 3 P at 2.31 to 2.32 Å. One O lies 0.79 Å from a 4-fold site of P, with 3 Ga at 1.96 Å. Those two atoms are 3.04 Å apart."}}, {"method": "HSE06, with r²SCAN's change to the finer mesh in its energy", "charge": -1, "stable_for_fermi_levels_eV": null, "net_spin_μB": 1, "structure": "One Si lies 0.30 Å from a 4-fold site of Ga, with 1 O at 1.60 Å and 3 P at 2.26 to 2.37 Å. One O lies between the sites, with 1 Si at 1.60 Å and 1 Ga at 1.92 Å. A 4-fold site of P is empty, 2.37 Å from the Si and 1.17 Å from the O. Those two atoms are 1.60 Å apart. Of the host's other atoms, these have drawn together: Ga–Ga from 3.85 to 2.82 Å. Its largest moments, in μB, are 0.18 on Ga and 0.17 on Ga.", "energy_eV": {"HSE06": 3341.172}, "of_which_Kumagai_Oba_correction_eV": 0.134}, {"method": "HSE06, with r²SCAN's change to the finer mesh in its energy", "charge": -2, "stable_for_fermi_levels_eV": [1.95, 2.24], "net_spin_μB": 0, "structure": "One Si lies 0.84 Å from a 4-fold site of P, with 1 O at 1.60 Å, 2 Ga at 2.41 Å and 1 P at 2.55 Å. One O lies between the sites, with 1 Si at 1.60 Å and 1 Ga at 1.83 Å. A 4-fold site of Ga is empty, 1.79 Å from the Si and 2.07 Å from the O. Those two atoms are 1.60 Å apart.", "energy_eV": {"HSE06": 3342.817}, "of_which_Kumagai_Oba_correction_eV": 0.507, "nearest_atoms": ["Si 0.03 -0.90 -0.03", "O 0.72 0.37 -0.72", "Ga 1.99 0.76 -1.98", "P -1.78 -0.88 1.78", "P -2.02 1.77 -0.53", "P 0.54 1.77 2.02", "Ga -0.91 -2.18 -1.85", "Ga 1.85 -2.18 0.91", "P 0.59 1.97 -3.41", "P 3.41 1.97 -0.59"], "next_state_found": {"method": "HSE06, with r²SCAN's change to the finer mesh in its energy", "higher_by_eV": {"HSE06": 0.2}, "net_spin_μB": 0, "structure": "One Ga lies 0.96 Å from a 4-fold site of P, with 1 O at 1.87 Å, 2 Ga at 2.44 Å and 1 P at 2.62 Å. One Si lies on a 4-fold site of Ga, with 1 O at 1.56 Å and 3 P at 2.26 to 2.32 Å. One O lies between the sites, with 1 Si at 1.56 Å and 1 Ga at 1.87 Å. A 4-fold site of Ga is empty, 1.69 Å from the Ga, 3.90 Å from the Si and 2.41 Å from the O."}}, {"method": "HSE06, with r²SCAN's change to the finer mesh in its energy", "charge": -3, "stable_for_fermi_levels_eV": null, "net_spin_μB": 1, "structure": "One Si lies 0.76 Å from a 4-fold site of P, with 1 O at 1.61 Å, 2 Ga at 2.38 Å and 1 P at 2.59 Å. One O lies between the sites, with 1 Si at 1.61 Å and 1 Ga at 1.82 Å. A 4-fold site of Ga is empty, 1.87 Å from the Si and 2.11 Å from the O. Those two atoms are 1.61 Å apart. Its largest moments, in μB, are 0.20 on Si and 0.10 on P.", "energy_eV": {"HSE06": 3345.388}, "of_which_Kumagai_Oba_correction_eV": 1.044}], "search": {"charges_tried": [-4, -3, -2, -1, 0, 1, 2, 3, 4], "r2SCAN_relaxations_in_the_small_cell": 466, "r2SCAN_relaxations_in_the_main_cell": 48, "HSE06_relaxations": 19}, "host_crystal": {"lattice": "relaxed in r²SCAN", "primitive_cell_Å": ["2.7255 -2.7255 0.0000", "-2.7255 0.0000 -2.7255", "2.7255 2.7255 0.0000"], "atoms_Å": ["Ga 0.0000 0.0000 0.0000", "P 1.3628 -1.3628 -1.3627"], "static_permittivity_in_r2SCAN_xx_yy_zz": [11.4, 11.4, 11.4], "supercells": {"small": {"atoms": 64, "nearest_image_Å": 10.9}, "main": {"atoms": 216, "nearest_image_Å": 16.4, "matrix": [[-3, -6, -3], [-3, 0, 3], [-3, 0, -3]], "k_point": [0.23, -0.23, -0.25]}, "large": {"atoms": 512, "nearest_image_Å": 21.8}}}, "notes_on_the_results": {"notes_with_values_in_HSE06_unless_they_name_another_method": ["O_P–Si_Ga(-2) has rearranged so that the Si lies 0.84 Å from a site of P, so its binding and levels aren't those of a plain pair on nearest sites."]}, "run_times": ["search of many r²SCAN relaxations, four at a time, in the small cell, 13 runs (64 atoms): 715 to 2,037 s each on 16 vCPUs (AMD EPYC, Intel Xeon).", "r²SCAN relaxation, in the main cell, 50 runs: 4 to 14 s each on one H100.", "HSE06 band edges, in the primitive cell (2 atoms): 6 s on 32 vCPUs (AMD EPYC).", "r²SCAN band edges, in the primitive cell, 2 runs (2 atoms): 5 to 24 s each on 32 vCPUs (AMD EPYC).", "HSE06 relaxation, in the main cell, 20 runs: 10 to 52 s each on one H100.", "r²SCAN single point, in the main cell on 2×2×2 k-points, 29 runs: 7 to 13 s each on one H100.", "r²SCAN single point, in the main cell, 11 runs: 4 to 6 s each on one H100.", "r²SCAN relaxation, in the large cell, 4 runs: 11 to 19 s each on one H100."]}